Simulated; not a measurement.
{"formula": "Cu2CdSiTeSe3", "space_group": "Cm", "property": "refractive index and optical absorption", "method": {"name": "r²SCAN by independent particles, moved to HSE06's gap, without excitons, local fields, phonons or spin–orbit coupling", "program": "dft", "known_error": "In our tests on 54 crystals with direct gaps over 1.2 eV, it missed the refractive index measured below the gap by 3% on average, while Abbe numbers were about a quarter too high, and absorption near the edge was often only half the measured."}, "notes": ["If p, d or f levels of Te form a band edge, spin–orbit coupling mixes them, which can shrink the spread between polarisations.", "The onsets share the error of HSE06's gap. In our tests on 80 compounds of Cu or Ag, HSE06 missed the measured gap by 0.35 eV on average, and was usually too narrow.", "The remaining notes are on the crystal's structure and ground state.", "r²SCAN puts Cu's and Ag's filled d levels too high, so such a compound's gap is typically 0.6 to 1.1 eV too narrow, and can close."], "caution": "Some of these results are doubtful; see the notes after them.", "values": {"refractive_index_at_long_wavelengths": 2.84, "electronic_permittivity": 8.08, "refractive_index_at_589_nm": 3.17, "refractive_index_at_589_nm_by_polarisation": {"along b": 3.11, "at 6° from a": 3.18, "nearly perpendicular to the ab plane": 3.23}, "birefringence_at_long_wavelengths": 0.09, "birefringence_at_589_nm": 0.119, "abbe_number": null, "onset_of_direct_absorption_at_1_per_μm_eV": 1.44, "onset_above_band_gap_eV": 0.07, "onset_of_direct_absorption_at_10_per_μm_eV": 2.49, "direct_absorption_at_589_nm_per_μm": 5.6, "efficiency_of_an_ideal_solar_cell_0.5_μm_thick_by_direct_absorption_percent": 30.6}, "structure": {"cell": {"a": 8.287, "b": 8.237, "c": 6.878, "beta": 126.03}, "sites": [["Cu", "4b", 0, 0.2373, 0], ["Cd", "2a", 0.4943, 0, 0.4776], ["Si", "2a", 0.9767, 0, 0.4798], ["Te", "2a", 0.3524, 0, 0.7599], ["Se", "2a", 0.8913, 0, 0.7448], ["Se", "4b", 0.3576, 0.2779, 0.2237]], "relaxed_in": "r²SCAN", "starting_structure": "a calculated one from the Open Quantum Materials Database"}, "ground_state": {"method": "r²SCAN", "program": "dft", "energy_above_hull_meV_per_atom": 21, "magnetic_order": "none"}, "notes_on_the_results": {"notes": ["Every transition is moved up by 0.68 eV, which makes the least direct gap 1.38 eV, as in HSE06. That is also its band gap.", "The transition across r²SCAN's least direct gap, at Γ, is allowed: its Kane energy 2|p|²/m is 3.23 eV, as a mean over polarisations. That is summed over the 2 transitions within about 0.03 eV of the lowest. Another strong transition lies only 0.12 eV higher, and isn't counted.", "Some polarisation reaches 1 per μm at 1.41 eV, and at 1.52 eV all of them do, a spread of 0.11 eV. The first polarisation lies along b and the last at 23° from c, 90° apart.", "Up to 8 eV, the mean ε₂, smoothed, has peaks of 9.4 at 4.3 eV and 9.2 at 6.0 eV.", "Light of 589 nm lies above the direct gap, so the index there is the real part of a complex one, which we haven't tested and which can change fast with the wavelength. The mean index rises by 0.1699 from 656 to 486 nm, for an Abbe number of 12.8, which doesn't count, since the crystal absorbs at or near those wavelengths.", "Sunlight (AM1.5G) offers 33.8 mA/cm² above the band gap of 1.38 eV, of which a film 500 nm thick on a mirror, with no reflection at its front, absorbs 30.8. With only the radiative loss of a perfect absorber with that gap, a film's efficiency would be 30.6%.", "Spin–orbit coupling, which is left out, narrows the least direct gap by 0.12 eV, and may move the onsets by as much."]}, "run_times": {"this_property": ["HSE06 single point with band energies (8 atoms, 75 k-points, bands at 3 k-points): 27 s on 16 vCPUs (AMD EPYC).", "r²SCAN single point with independent-particle optics, 2 runs (8 atoms, 180 k-points): 33 s (1 k-point for the optics, 13 empty bands) and 10 min (36 empty bands) on 4 vCPUs (AMD EPYC).", "Together these used 50 vCPU-minutes."]}}